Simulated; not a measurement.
{"material": "amorphous Ga₀.₈Si₀.₂O₁.₆ on GaN", "family": "amorphous insulators on GaN and silicon carbide", "design": {"channel": "GaN", "host": "Ga", "guest": "Si", "share": 0.2, "nitrogen": 0}, "what": "one periodic stack of amorphous Ga₀.₈Si₀.₂O₁.₆ and GaN(0001), with two interfaces", "formula": "Ga160H18N120O89Si10", "method": "Quenched from the melt with the learned potential PET-MAD, and partly relaxed in r²SCAN with the channel's inner planes held. The barriers use this stack's line-up, HSE06 edges for the channel, and dielectric-dependent PBE0 edges for the vibrating glass. The channel is two mirrored halves, whose backs are capped with hydrogen and face each other across a gap.", "check_against_measurements": {"summary": "Barriers for holes were compared with 18 photoemission values from three groups, mostly of simple oxides on GaN. A change of insulator within one group's values was 0.63 eV off, against 1.03 eV for predicting no change, but among the metal oxides alone it was hardly better than predicting no change. Barriers for electrons failed the same check (1.6 eV off, no better than no change), and oxynitrides, the interface's own dipole and the other properties are unchecked.", "properties": {"barrier for holes": {"bar": "missed, with an error in a change of 0.63 eV, where 0.5 was allowed and predicting no change gives 1.03", "least_change_taken_as_resolved": "0.65 eV"}}, "failed": {"barrier for electrons": "an error in a change of 1.63 eV, against a bar of 0.50 and 1.60 for predicting no change"}}, "known_limit": "Against 12 measured cases on GaN and SiC, ten of this method's conduction edges were within about 0.8 eV, as often high as low. MgO's was about 3 eV too low, and that of an oxide of Al and Ti 1.5 eV too high. So a change in the barrier for electrons between insulators was no better than predicting none.", "caveats": ["By our own rule, a cell is partly crystallised if its cations' strongest Bragg peak is over half a perfect crystal's. Glassy ones have 0.15 to 0.4 of it, and some lie between.", "The hybrid's gaps of these glasses can miss those of real films by about 2 eV either way. Silica's is 9.9 eV against a measured 8.9 (Afanas'ev and Stesmans, 2000), and MgO's barriers on GaN are 2.3 eV for holes and 0.1 for electrons, against a measured 1.2 and 2.8 (Supardan and colleagues, 2019)."], "against_photoemission": "This very pair wasn't compared. In the check's Ga₂O₃ on GaN, the insulator's conduction edge over the channel's valence edge is 0.38 eV below one group's measured value, and the barrier for holes is within 0.1 eV of one group's measured value. This design may miss by another amount.", "quench_ps": 14.1, "partly_crystallised": false, "strongest_bragg_peak_of_the_cations": 0.248, "barriers_ev": {"electrons": 0.662, "holes": 1.821}, "r2scan_gap_at_one_k_point_ev": 2.323, "largest_force_left_ev_angstrom": 0.052, "structure_from_learned_potential": {"lattice_angstrom": [[9.567, 5.524, 0.0], [-9.567, 5.524, 0.0], [0.0, 0.0, 48.152]], "sites_fractional": [["Ga", 0.9983, 0.501, 0.5827], ["Ga", 0.1623, 0.83, 0.5817], ["Ga", 0.0015, 0.9999, 0.5805], ["Ga", 0.168, 0.3376, 0.5849], ["Ga", 0.3332, 0.6678, 0.5842], ["Ga", 0.3359, 0.1635, 0.5812], ["Ga", 0.4905, 0.4913, 0.5847], ["Ga", 0.6716, 0.8401, 0.5831], ["Ga", 0.4977, 0.9959, 0.5823], ["Ga", 0.6731, 0.3355, 0.5829], ["Ga", 0.8319, 0.665, 0.5837], ["Ga", 0.8323, 0.1717, 0.5812], ["N", 0.1661, 0.6664, 0.5692], ["N", 0.331, 0.9947, 0.5686], ["N", 0.1698, 0.1702, 0.5707], ["N", 0.3327, 0.5007, 0.5698], ["N", 0.5017, 0.8317, 0.5697], ["N", 0.5028, 0.3327, 0.5695], ["N", 0.662, 0.6642, 0.5721], ["N", 0.8375, 0.0064, 0.5683], ["N", 0.6601, 0.1641, 0.5687], ["N", 0.8343, 0.5013, 0.569], ["N", 0.9963, 0.8309, 0.5685], ["N", 0.0036, 0.3368, 0.5692], ["Ga", 0.1669, 0.6664, 0.529], ["Ga", 0.3332, 0.999, 0.5285], ["Ga", 0.1674, 0.1683, 0.5292], ["Ga", 0.3333, 0.5002, 0.5295], ["Ga", 0.4998, 0.8326, 0.5292], ["Ga", 0.501, 0.3339, 0.5291], ["Ga", 0.6656, 0.6658, 0.53], ["Ga", 0.8335, 0.001, 0.5283], ["Ga", 0.6652, 0.1664, 0.5286], ["Ga", 0.8337, 0.5002, 0.5288], ["Ga", 0.9995, 0.8323, 0.5284], ["Ga", 0.0014, 0.3344, 0.529], ["N", 0.0, 0.5, 0.5155], ["N", 0.1667, 0.8333, 0.5155], ["N", 0.0, 0.0, 0.5155], ["N", 0.1667, 0.3333, 0.5155], ["N", 0.3333, 0.6667, 0.5155], ["N", 0.3333, 0.1667, 0.5155], ["N", 0.5, 0.5, 0.5155], ["N", 0.6667, 0.8333, 0.5155], ["N", 0.5, 0.0, 0.5155], ["N", 0.6667, 0.3333, 0.5155], ["N", 0.8333, 0.6667, 0.5155], ["N", 0.8333, 0.1667, 0.5155], ["Ga", 0.0, 0.5, 0.4748], ["Ga", 0.1667, 0.8333, 0.4748], ["Ga", 0.0, 0.0, 0.4748], ["Ga", 0.1667, 0.3333, 0.4748], ["Ga", 0.3333, 0.6667, 0.4748], ["Ga", 0.3333, 0.1667, 0.4748], ["Ga", 0.5, 0.5, 0.4748], ["Ga", 0.6667, 0.8333, 0.4748], ["Ga", 0.5, 0.0, 0.4748], ["Ga", 0.6667, 0.3333, 0.4748], ["Ga", 0.8333, 0.6667, 0.4748], ["Ga", 0.8333, 0.1667, 0.4748], ["N", 0.1667, 0.6667, 0.4615], ["N", 0.3333, 1.0, 0.4615], ["N", 0.1667, 0.1667, 0.4615], ["N", 0.3333, 0.5, 0.4615], ["N", 0.5, 0.8333, 0.4615], ["N", 0.5, 0.3333, 0.4615], ["N", 0.6667, 0.6667, 0.4615], ["N", 0.8333, 1.0, 0.4615], ["N", 0.6667, 0.1667, 0.4615], ["N", 0.8333, 0.5, 0.4615], ["N", 0.0, 0.8333, 0.4615], ["N", 1.0, 0.3333, 0.4615], ["Ga", 0.1667, 0.6667, 0.4209], ["Ga", 0.3333, 1.0, 0.4209], ["Ga", 0.1667, 0.1667, 0.4209], ["Ga", 0.3333, 0.5, 0.4209], ["Ga", 0.5, 0.8333, 0.4209], ["Ga", 0.5, 0.3333, 0.4209], ["Ga", 0.6667, 0.6667, 0.4209], ["Ga", 0.8333, 1.0, 0.4209], ["Ga", 0.6667, 0.1667, 0.4209], ["Ga", 0.8333, 0.5, 0.4209], ["Ga", 0.0, 0.8333, 0.4209], ["Ga", 1.0, 0.3333, 0.4209], ["N", 0.0, 0.5, 0.4076], ["N", 0.1667, 0.8333, 0.4076], ["N", 0.0, 0.0, 0.4076], ["N", 0.1667, 0.3333, 0.4076], ["N", 0.3333, 0.6667, 0.4076], ["N", 0.3333, 0.1667, 0.4076], ["N", 0.5, 0.5, 0.4076], ["N", 0.6667, 0.8333, 0.4076], ["N", 0.5, 0.0, 0.4076], ["N", 0.6667, 0.3333, 0.4076], ["N", 0.8333, 0.6667, 0.4076], ["N", 0.8333, 0.1667, 0.4076], ["Ga", 0.0, 0.5, 0.3669], ["Ga", 0.1667, 0.8333, 0.3669], ["Ga", 0.0, 0.0, 0.3669], ["Ga", 0.1667, 0.3333, 0.3669], ["Ga", 0.3333, 0.6667, 0.3669], ["Ga", 0.3333, 0.1667, 0.3669], ["Ga", 0.5, 0.5, 0.3669], ["Ga", 0.6667, 0.8333, 0.3669], ["Ga", 0.5, 0.0, 0.3669], ["Ga", 0.6667, 0.3333, 0.3669], ["Ga", 0.8333, 0.6667, 0.3669], ["Ga", 0.8333, 0.1667, 0.3669], ["N", 0.1667, 0.6667, 0.3536], ["N", 0.3333, 1.0, 0.3536], ["N", 0.1667, 0.1667, 0.3536], ["N", 0.3333, 0.5, 0.3536], ["N", 0.5, 0.8333, 0.3536], ["N", 0.5, 0.3333, 0.3536], ["N", 0.6667, 0.6667, 0.3536], ["N", 0.8333, 1.0, 0.3536], ["N", 0.6667, 0.1667, 0.3536], ["N", 0.8333, 0.5, 0.3536], ["N", 0.0, 0.8333, 0.3536], ["N", 1.0, 0.3333, 0.3536], ["H", 0.3333, 1.0, 0.3325], ["H", 0.1667, 0.1667, 0.3325], ["H", 0.3333, 0.5, 0.3325], ["H", 0.5, 0.8333, 0.3325], ["H", 0.6667, 0.6667, 0.3325], ["H", 0.6667, 0.1667, 0.3325], ["H", 0.8333, 0.5, 0.3325], ["H", 0.0, 0.8333, 0.3325], ["H", 1.0, 0.3333, 0.3325], ["Ga", 0.0001, 0.4995, 0.999], ["Ga", 0.1672, 0.8347, 0.9997], ["Ga", 0.9946, 0.9918, 0.002], ["Ga", 0.1625, 0.3239, 0.9996], ["Ga", 0.3246, 0.6595, 0.9988], ["Ga", 0.3356, 0.1678, 0.002], ["Ga", 0.4985, 0.4974, 0.0005], ["Ga", 0.6639, 0.829, 0.0002], ["Ga", 0.4997, 0.001, 0.9983], ["Ga", 0.6692, 0.3334, 0.0002], ["Ga", 0.8336, 0.6612, 0.0037], ["Ga", 0.8353, 0.1664, 0.9968], ["N", 0.1644, 0.6658, 0.0127], ["N", 0.3356, 0.0002, 0.0137], ["N", 0.1626, 0.1596, 0.0141], ["N", 0.3284, 0.4941, 0.013], ["N", 0.4954, 0.8293, 0.0114], ["N", 0.5034, 0.3348, 0.0138], ["N", 0.6652, 0.6635, 0.0139], ["N", 0.8286, 0.9979, 0.013], ["N", 0.6692, 0.1649, 0.012], ["N", 0.8363, 0.4971, 0.0149], ["N", 0.9989, 0.8295, 0.0147], ["N", 0.0002, 0.3326, 0.0121], ["Ga", 0.1662, 0.6664, 0.0534], ["Ga", 0.334, 0.9997, 0.0538], ["Ga", 0.1662, 0.1661, 0.0543], ["Ga", 0.3324, 0.4992, 0.0535], ["Ga", 0.4989, 0.8329, 0.053], ["Ga", 0.5011, 0.334, 0.0541], ["Ga", 0.6661, 0.6662, 0.0543], ["Ga", 0.8324, 0.0004, 0.0536], ["Ga", 0.6674, 0.1662, 0.053], ["Ga", 0.8341, 0.4991, 0.0546], ["Ga", 0.0007, 0.8333, 0.0546], ["Ga", 0.9998, 0.3332, 0.0531], ["N", 0.0, 0.5, 0.0672], ["N", 0.1667, 0.8333, 0.0672], ["N", 0.0, 0.0, 0.0672], ["N", 0.1667, 0.3333, 0.0672], ["N", 0.3333, 0.6667, 0.0672], ["N", 0.3333, 0.1667, 0.0672], ["N", 0.5, 0.5, 0.0672], ["N", 0.6667, 0.8333, 0.0672], ["N", 0.5, 0.0, 0.0672], ["N", 0.6667, 0.3333, 0.0672], ["N", 0.8333, 0.6667, 0.0672], ["N", 0.8333, 0.1667, 0.0672], ["Ga", 0.0, 0.5, 0.1079], ["Ga", 0.1667, 0.8333, 0.1079], ["Ga", 0.0, 0.0, 0.1079], ["Ga", 0.1667, 0.3333, 0.1079], ["Ga", 0.3333, 0.6667, 0.1079], ["Ga", 0.3333, 0.1667, 0.1079], ["Ga", 0.5, 0.5, 0.1079], ["Ga", 0.6667, 0.8333, 0.1079], ["Ga", 0.5, 0.0, 0.1079], ["Ga", 0.6667, 0.3333, 0.1079], ["Ga", 0.8333, 0.6667, 0.1079], ["Ga", 0.8333, 0.1667, 0.1079], ["N", 0.1667, 0.6667, 0.1212], ["N", 0.3333, 1.0, 0.1212], ["N", 0.1667, 0.1667, 0.1212], ["N", 0.3333, 0.5, 0.1212], ["N", 0.5, 0.8333, 0.1212], ["N", 0.5, 0.3333, 0.1212], ["N", 0.6667, 0.6667, 0.1212], ["N", 0.8333, 1.0, 0.1212], ["N", 0.6667, 0.1667, 0.1212], ["N", 0.8333, 0.5, 0.1212], ["N", 0.0, 0.8333, 0.1212], ["N", 1.0, 0.3333, 0.1212], ["Ga", 0.1667, 0.6667, 0.1618], ["Ga", 0.3333, 1.0, 0.1618], ["Ga", 0.1667, 0.1667, 0.1618], ["Ga", 0.3333, 0.5, 0.1618], ["Ga", 0.5, 0.8333, 0.1618], ["Ga", 0.5, 0.3333, 0.1618], ["Ga", 0.6667, 0.6667, 0.1618], ["Ga", 0.8333, 1.0, 0.1618], ["Ga", 0.6667, 0.1667, 0.1618], ["Ga", 0.8333, 0.5, 0.1618], ["Ga", 0.0, 0.8333, 0.1618], ["Ga", 1.0, 0.3333, 0.1618], ["N", 0.0, 0.5, 0.1751], ["N", 0.1667, 0.8333, 0.1751], ["N", 0.0, 0.0, 0.1751], ["N", 0.1667, 0.3333, 0.1751], ["N", 0.3333, 0.6667, 0.1751], ["N", 0.3333, 0.1667, 0.1751], ["N", 0.5, 0.5, 0.1751], ["N", 0.6667, 0.8333, 0.1751], ["N", 0.5, 0.0, 0.1751], ["N", 0.6667, 0.3333, 0.1751], ["N", 0.8333, 0.6667, 0.1751], ["N", 0.8333, 0.1667, 0.1751], ["Ga", 0.0, 0.5, 0.2157], ["Ga", 0.1667, 0.8333, 0.2157], ["Ga", 0.0, 0.0, 0.2157], ["Ga", 0.1667, 0.3333, 0.2157], ["Ga", 0.3333, 0.6667, 0.2157], ["Ga", 0.3333, 0.1667, 0.2157], ["Ga", 0.5, 0.5, 0.2157], ["Ga", 0.6667, 0.8333, 0.2157], ["Ga", 0.5, 0.0, 0.2157], ["Ga", 0.6667, 0.3333, 0.2157], ["Ga", 0.8333, 0.6667, 0.2157], ["Ga", 0.8333, 0.1667, 0.2157], ["N", 0.1667, 0.6667, 0.229], ["N", 0.3333, 1.0, 0.229], ["N", 0.1667, 0.1667, 0.229], ["N", 0.3333, 0.5, 0.229], ["N", 0.5, 0.8333, 0.229], ["N", 0.5, 0.3333, 0.229], ["N", 0.6667, 0.6667, 0.229], ["N", 0.8333, 1.0, 0.229], ["N", 0.6667, 0.1667, 0.229], ["N", 0.8333, 0.5, 0.229], ["N", 0.0, 0.8333, 0.229], ["N", 1.0, 0.3333, 0.229], ["H", 0.3333, 1.0, 0.2502], ["H", 0.1667, 0.1667, 0.2502], ["H", 0.3333, 0.5, 0.2502], ["H", 0.5, 0.8333, 0.2502], ["H", 0.6667, 0.6667, 0.2502], ["H", 0.6667, 0.1667, 0.2502], ["H", 0.8333, 0.5, 0.2502], ["H", 0.0, 0.8333, 0.2502], ["H", 1.0, 0.3333, 0.2502], ["O", 0.67, 0.1767, 0.9171], ["Ga", 0.4944, 0.6829, 0.6839], ["O", 0.6041, 0.6527, 0.8171], ["Ga", 0.7006, 0.4034, 0.7667], ["O", 0.8571, 0.8726, 0.6615], ["Ga", 0.0381, 0.8142, 0.862], ["O", 0.2507, 0.2588, 0.6795], ["Ga", 0.8037, 0.3929, 0.7008], ["O", 0.9945, 0.3689, 0.9079], ["O", 0.1639, 0.0836, 0.9221], ["O", 0.4718, 0.5252, 0.6688], ["Ga", 0.8591, 0.9801, 0.7753], ["Ga", 0.5374, 0.8095, 0.7389], ["O", 0.3661, 0.1452, 0.6189], ["Ga", 0.3163, 0.8959, 0.7045], ["Ga", 0.3335, 0.3368, 0.9441], ["Ga", 0.4502, 0.1898, 0.8358], ["O", 0.9861, 0.5067, 0.7119], ["O", 0.4195, 0.3319, 0.9108], ["Ga", 0.7257, 0.2929, 0.8247], ["O", 0.5211, 0.2311, 0.7604], ["O", 0.7102, 0.3732, 0.9637], ["Si", 0.5269, 0.9536, 0.6513], ["O", 0.7155, 0.9097, 0.6189], ["Ga", 0.5143, 0.1293, 0.7301], ["Ga", 0.0264, 0.3775, 0.8689], ["O", 0.4638, 0.9379, 0.7295], ["Ga", 0.2935, 0.3916, 0.6515], ["Ga", 0.5468, 0.4308, 0.6876], ["O", 0.7391, 0.7289, 0.767], ["O", 0.384, 0.4433, 0.8533], ["O", 0.1231, 0.8336, 0.7284], ["Ga", 0.1548, 0.5274, 0.636], ["O", 0.6947, 0.9569, 0.7553], ["O", 0.6589, 0.1026, 0.6589], ["Si", 0.0375, 0.9183, 0.7329], ["O", 0.838, 0.6509, 0.9643], ["O", 0.6819, 0.3829, 0.621], ["O", 0.2032, 0.8225, 0.8641], ["O", 0.0781, 0.2452, 0.856], ["Ga", 0.4757, 0.6556, 0.9463], ["O", 0.0053, 0.9551, 0.866], ["Ga", 0.7962, 0.1236, 0.7336], ["O", 0.1264, 0.2989, 0.8038], ["O", 0.3952, 0.9499, 0.6683], ["O", 0.6848, 0.8899, 0.8761], ["O", 0.3175, 0.6616, 0.6216], ["Si", 0.5985, 0.6286, 0.7845], ["Ga", 0.8606, 0.9357, 0.8865], ["Ga", 0.8454, 0.5175, 0.6434], ["O", 0.4843, 0.2633, 0.671], ["O", 0.6553, 0.7893, 0.9616], ["Si", 0.2339, 0.7009, 0.8755], ["O", 0.9873, 0.9767, 0.6192], ["Ga", 0.1588, 0.5226, 0.9283], ["O", 0.1596, 0.3621, 0.6233], ["Si", 0.8402, 0.5089, 0.9501], ["O", 0.1579, 0.2833, 0.9613], ["Ga", 0.4062, 0.2877, 0.7767], ["O", 0.1822, 0.4486, 0.7385], ["O", 0.307, 0.1582, 0.8597], ["O", 0.3369, 0.2253, 0.8108], ["Si", 0.2313, 0.1123, 0.6898], ["O", 0.9366, 0.1749, 0.7594], ["O", 0.8339, 0.7854, 0.911], ["O", 0.4291, 0.4144, 0.6208], ["O", 0.4029, 0.7613, 0.8706], ["Ga", 0.2556, 0.0152, 0.9456], ["O", 0.1983, 0.6757, 0.9085], ["O", 0.7738, 0.5102, 0.7358], ["O", 0.2779, 0.4496, 0.9186], ["O", 0.8496, 0.67, 0.6218], ["Ga", 0.3031, 0.9827, 0.6389], ["O", 0.4764, 0.498, 0.9619], ["O", 0.5003, 0.0256, 0.9609], ["O", 0.3445, 0.1873, 0.9642], ["Ga", 0.0267, 0.1211, 0.9416], ["O", 0.1532, 0.8478, 0.62], ["Si", 0.5359, 0.8163, 0.891], ["O", 0.647, 0.7647, 0.7109], ["Si", 0.8142, 0.2087, 0.6473], ["O", 0.5703, 0.4673, 0.7798], ["Ga", 0.5775, 0.5187, 0.8422], ["O", 0.8159, 0.2376, 0.6148], ["Ga", 0.8188, 0.9065, 0.6965], ["Ga", 0.2409, 0.2844, 0.8365], ["Ga", 0.3744, 0.4976, 0.7383], ["Ga", 0.3135, 0.1543, 0.8965], ["O", 0.1785, 0.9895, 0.6661], ["Ga", 0.996, 0.824, 0.6414], ["Ga", 0.8197, 0.7968, 0.9479], ["O", 0.5494, 0.8324, 0.6632], ["O", 0.9786, 0.6853, 0.666], ["Ga", 0.1188, 0.3034, 0.7654], ["O", 0.3099, 0.6337, 0.9603], ["O", 0.8619, 0.3525, 0.665], ["O", 0.389, 0.6548, 0.7162], ["O", 0.2107, 0.7159, 0.6951], ["O", 0.5304, 0.4915, 0.7228], ["O", 0.3872, 0.0528, 0.9162], ["O", 0.1497, 0.5531, 0.8593], ["Ga", 0.4239, 0.4862, 0.8917], ["O", 0.5117, 0.6756, 0.909], ["O", 0.9063, 0.0828, 0.9119], ["Ga", 0.843, 0.2082, 0.9234], ["O", 0.5218, 0.9055, 0.9163], ["O", 0.6118, 0.3747, 0.8367], ["O", 0.9036, 0.1267, 0.6493], ["O", 0.8761, 0.2876, 0.8425], ["O", 0.8901, 0.6433, 0.8617], ["O", 0.0052, 0.9565, 0.7627], ["O", 0.1032, 0.0542, 0.7127], ["Ga", 0.0309, 0.6875, 0.7016], ["Ga", 0.7875, 0.6129, 0.8925], ["O", 0.0, 0.5248, 0.6215], ["O", 0.7349, 0.4904, 0.6805], ["Si", 0.5268, 0.0453, 0.9278], ["O", 0.5629, 0.1239, 0.8275], ["O", 0.2905, 0.3153, 0.755], ["O", 0.8556, 0.0177, 0.8112], ["O", 0.8895, 0.8034, 0.7166], ["O", 0.9884, 0.5126, 0.9597], ["O", 0.841, 0.0732, 0.7022], ["O", 0.8272, 0.5178, 0.9177], ["O", 0.7984, 0.3707, 0.7912], ["O", 0.4682, 0.9634, 0.6206], ["O", 0.1664, 0.8535, 0.9627], ["Si", 0.8577, 0.9751, 0.6365], ["Ga", 0.7201, 0.6453, 0.7317], ["Ga", 0.9559, 0.1911, 0.8241], ["O", 0.4778, 0.6447, 0.7659], ["Ga", 0.5049, 0.3089, 0.6345], ["O", 0.6141, 0.5589, 0.8791], ["O", 0.7081, 0.2273, 0.723], ["O", 0.8762, 0.1698, 0.9595], ["Ga", 0.1703, 0.5352, 0.7058], ["O", 0.3481, 0.0858, 0.7103], ["O", 0.2033, 0.4873, 0.6707], ["O", 0.9624, 0.9605, 0.9636]]}, "structure_after_r2scan": {"lattice_angstrom": [[9.567, 5.524, 0.0], [-9.567, 5.524, 0.0], [0.0, 0.0, 48.152]], "sites_fractional": [["Ga", 0.9996, 0.5019, 0.5828], ["Ga", 0.1636, 0.8312, 0.5817], ["Ga", 0.0021, 0.0003, 0.5805], ["Ga", 0.1689, 0.3381, 0.5848], ["Ga", 0.334, 0.6685, 0.584], ["Ga", 0.3374, 0.1646, 0.5814], ["Ga", 0.4915, 0.4923, 0.5847], ["Ga", 0.6723, 0.8405, 0.583], ["Ga", 0.499, 0.9966, 0.5823], ["Ga", 0.6738, 0.3366, 0.5829], ["Ga", 0.8331, 0.6657, 0.5836], ["Ga", 0.8333, 0.1728, 0.5812], ["N", 0.1669, 0.6674, 0.5693], ["N", 0.3324, 0.9959, 0.5687], ["N", 0.1708, 0.1706, 0.5708], ["N", 0.3336, 0.5011, 0.5698], ["N", 0.5027, 0.8326, 0.5698], ["N", 0.5037, 0.3338, 0.5695], ["N", 0.6632, 0.6651, 0.5721], ["N", 0.8383, 0.0072, 0.5685], ["N", 0.6614, 0.1654, 0.5688], ["N", 0.8355, 0.5021, 0.569], ["N", 0.9974, 0.8319, 0.5686], ["N", 0.0045, 0.3377, 0.5693], ["Ga", 0.1669, 0.6665, 0.529], ["Ga", 0.3333, 0.9991, 0.5285], ["Ga", 0.1675, 0.1684, 0.5292], ["Ga", 0.3334, 0.5002, 0.5295], ["Ga", 0.5, 0.8327, 0.5292], ["Ga", 0.5012, 0.3341, 0.5291], ["Ga", 0.6657, 0.6659, 0.53], ["Ga", 0.8337, 0.0012, 0.5284], ["Ga", 0.6652, 0.1665, 0.5286], ["Ga", 0.834, 0.5004, 0.5288], ["Ga", 0.9995, 0.8324, 0.5284], ["Ga", 0.0016, 0.3346, 0.529], ["N", 0.0, 0.5, 0.5155], ["N", 0.1667, 0.8333, 0.5155], ["N", 0.0, 0.0, 0.5155], ["N", 0.1667, 0.3333, 0.5155], ["N", 0.3333, 0.6667, 0.5155], ["N", 0.3333, 0.1667, 0.5155], ["N", 0.5, 0.5, 0.5155], ["N", 0.6667, 0.8333, 0.5155], ["N", 0.5, 0.0, 0.5155], ["N", 0.6667, 0.3333, 0.5155], ["N", 0.8333, 0.6667, 0.5155], ["N", 0.8333, 0.1667, 0.5155], ["Ga", 0.0, 0.5, 0.4748], ["Ga", 0.1667, 0.8333, 0.4748], ["Ga", 0.0, 0.0, 0.4748], ["Ga", 0.1667, 0.3333, 0.4748], ["Ga", 0.3333, 0.6667, 0.4748], ["Ga", 0.3333, 0.1667, 0.4748], ["Ga", 0.5, 0.5, 0.4748], ["Ga", 0.6667, 0.8333, 0.4748], ["Ga", 0.5, 0.0, 0.4748], ["Ga", 0.6667, 0.3333, 0.4748], ["Ga", 0.8333, 0.6667, 0.4748], ["Ga", 0.8333, 0.1667, 0.4748], ["N", 0.1667, 0.6667, 0.4615], ["N", 0.3333, 1.0, 0.4615], ["N", 0.1667, 0.1667, 0.4615], ["N", 0.3333, 0.5, 0.4615], ["N", 0.5, 0.8333, 0.4615], ["N", 0.5, 0.3333, 0.4615], ["N", 0.6667, 0.6667, 0.4615], ["N", 0.8333, 1.0, 0.4615], ["N", 0.6667, 0.1667, 0.4615], ["N", 0.8333, 0.5, 0.4615], ["N", 0.0, 0.8333, 0.4615], ["N", 1.0, 0.3333, 0.4615], ["Ga", 0.1667, 0.6667, 0.4209], ["Ga", 0.3333, 1.0, 0.4209], ["Ga", 0.1667, 0.1667, 0.4209], ["Ga", 0.3333, 0.5, 0.4209], ["Ga", 0.5, 0.8333, 0.4209], ["Ga", 0.5, 0.3333, 0.4209], ["Ga", 0.6667, 0.6667, 0.4209], ["Ga", 0.8333, 1.0, 0.4209], ["Ga", 0.6667, 0.1667, 0.4209], ["Ga", 0.8333, 0.5, 0.4209], ["Ga", 0.0, 0.8333, 0.4209], ["Ga", 1.0, 0.3333, 0.4209], ["N", 0.0, 0.5, 0.4076], ["N", 0.1667, 0.8333, 0.4076], ["N", 0.0, 0.0, 0.4076], ["N", 0.1667, 0.3333, 0.4076], ["N", 0.3333, 0.6667, 0.4076], ["N", 0.3333, 0.1667, 0.4076], ["N", 0.5, 0.5, 0.4076], ["N", 0.6667, 0.8333, 0.4076], ["N", 0.5, 0.0, 0.4076], ["N", 0.6667, 0.3333, 0.4076], ["N", 0.8333, 0.6667, 0.4076], ["N", 0.8333, 0.1667, 0.4076], ["Ga", 0.0, 0.5, 0.3669], ["Ga", 0.1667, 0.8333, 0.3669], ["Ga", 0.0, 0.0, 0.3669], ["Ga", 0.1667, 0.3333, 0.3669], ["Ga", 0.3333, 0.6667, 0.3669], ["Ga", 0.3333, 0.1667, 0.3669], ["Ga", 0.5, 0.5, 0.3669], ["Ga", 0.6667, 0.8333, 0.3669], ["Ga", 0.5, 0.0, 0.3669], ["Ga", 0.6667, 0.3333, 0.3669], ["Ga", 0.8333, 0.6667, 0.3669], ["Ga", 0.8333, 0.1667, 0.3669], ["N", 0.1667, 0.6667, 0.3536], ["N", 0.3333, 1.0, 0.3536], ["N", 0.1667, 0.1667, 0.3536], ["N", 0.3333, 0.5, 0.3536], ["N", 0.5, 0.8333, 0.3536], ["N", 0.5, 0.3333, 0.3536], ["N", 0.6667, 0.6667, 0.3536], ["N", 0.8333, 1.0, 0.3536], ["N", 0.6667, 0.1667, 0.3536], ["N", 0.8333, 0.5, 0.3536], ["N", 0.0, 0.8333, 0.3536], ["N", 1.0, 0.3333, 0.3536], ["H", 0.3333, 1.0, 0.3325], ["H", 0.1667, 0.1667, 0.3325], ["H", 0.3333, 0.5, 0.3325], ["H", 0.5, 0.8333, 0.3325], ["H", 0.6667, 0.6667, 0.3325], ["H", 0.6667, 0.1667, 0.3325], ["H", 0.8333, 0.5, 0.3325], ["H", 0.0, 0.8333, 0.3325], ["H", 1.0, 0.3333, 0.3325], ["Ga", 0.0006, 0.5014, 0.999], ["Ga", 0.167, 0.8364, 0.9996], ["Ga", 0.9946, 0.9933, 0.0019], ["Ga", 0.1623, 0.3257, 0.9996], ["Ga", 0.3249, 0.6617, 0.999], ["Ga", 0.3354, 0.1691, 0.0018], ["Ga", 0.4984, 0.499, 0.0002], ["Ga", 0.6636, 0.8308, 0.0001], ["Ga", 0.4997, 0.0031, 0.9984], ["Ga", 0.6697, 0.3349, 0.9998], ["Ga", 0.8334, 0.6627, 0.0036], ["Ga", 0.835, 0.1678, 0.997], ["N", 0.1645, 0.6676, 0.0127], ["N", 0.3355, 0.0018, 0.0136], ["N", 0.1625, 0.1612, 0.014], ["N", 0.3286, 0.4957, 0.0129], ["N", 0.4958, 0.8314, 0.0114], ["N", 0.5037, 0.3364, 0.0135], ["N", 0.6651, 0.6649, 0.0137], ["N", 0.8286, 0.9992, 0.0129], ["N", 0.6693, 0.1668, 0.012], ["N", 0.8366, 0.4988, 0.0147], ["N", 0.9987, 0.8309, 0.0146], ["N", 0.0001, 0.3342, 0.0121], ["Ga", 0.1661, 0.6667, 0.0534], ["Ga", 0.3339, 1.0, 0.0538], ["Ga", 0.1662, 0.1662, 0.0543], ["Ga", 0.3323, 0.4993, 0.0536], ["Ga", 0.499, 0.8333, 0.053], ["Ga", 0.5012, 0.3342, 0.054], ["Ga", 0.666, 0.6664, 0.0542], ["Ga", 0.8323, 0.0005, 0.0536], ["Ga", 0.6674, 0.1665, 0.053], ["Ga", 0.8341, 0.4993, 0.0545], ["Ga", 0.0007, 0.8334, 0.0546], ["Ga", 0.9998, 0.3335, 0.0531], ["N", 0.0, 0.5, 0.0672], ["N", 0.1667, 0.8333, 0.0672], ["N", 0.0, 0.0, 0.0672], ["N", 0.1667, 0.3333, 0.0672], ["N", 0.3333, 0.6667, 0.0672], ["N", 0.3333, 0.1667, 0.0672], ["N", 0.5, 0.5, 0.0672], ["N", 0.6667, 0.8333, 0.0672], ["N", 0.5, 0.0, 0.0672], ["N", 0.6667, 0.3333, 0.0672], ["N", 0.8333, 0.6667, 0.0672], ["N", 0.8333, 0.1667, 0.0672], ["Ga", 0.0, 0.5, 0.1079], ["Ga", 0.1667, 0.8333, 0.1079], ["Ga", 0.0, 0.0, 0.1079], ["Ga", 0.1667, 0.3333, 0.1079], ["Ga", 0.3333, 0.6667, 0.1079], ["Ga", 0.3333, 0.1667, 0.1079], ["Ga", 0.5, 0.5, 0.1079], ["Ga", 0.6667, 0.8333, 0.1079], ["Ga", 0.5, 0.0, 0.1079], ["Ga", 0.6667, 0.3333, 0.1079], ["Ga", 0.8333, 0.6667, 0.1079], ["Ga", 0.8333, 0.1667, 0.1079], ["N", 0.1667, 0.6667, 0.1212], ["N", 0.3333, 1.0, 0.1212], ["N", 0.1667, 0.1667, 0.1212], ["N", 0.3333, 0.5, 0.1212], ["N", 0.5, 0.8333, 0.1212], ["N", 0.5, 0.3333, 0.1212], ["N", 0.6667, 0.6667, 0.1212], ["N", 0.8333, 1.0, 0.1212], ["N", 0.6667, 0.1667, 0.1212], ["N", 0.8333, 0.5, 0.1212], ["N", 0.0, 0.8333, 0.1212], ["N", 1.0, 0.3333, 0.1212], ["Ga", 0.1667, 0.6667, 0.1618], ["Ga", 0.3333, 1.0, 0.1618], ["Ga", 0.1667, 0.1667, 0.1618], ["Ga", 0.3333, 0.5, 0.1618], ["Ga", 0.5, 0.8333, 0.1618], ["Ga", 0.5, 0.3333, 0.1618], ["Ga", 0.6667, 0.6667, 0.1618], ["Ga", 0.8333, 1.0, 0.1618], ["Ga", 0.6667, 0.1667, 0.1618], ["Ga", 0.8333, 0.5, 0.1618], ["Ga", 0.0, 0.8333, 0.1618], ["Ga", 1.0, 0.3333, 0.1618], ["N", 0.0, 0.5, 0.1751], ["N", 0.1667, 0.8333, 0.1751], ["N", 0.0, 0.0, 0.1751], ["N", 0.1667, 0.3333, 0.1751], ["N", 0.3333, 0.6667, 0.1751], ["N", 0.3333, 0.1667, 0.1751], ["N", 0.5, 0.5, 0.1751], ["N", 0.6667, 0.8333, 0.1751], ["N", 0.5, 0.0, 0.1751], ["N", 0.6667, 0.3333, 0.1751], ["N", 0.8333, 0.6667, 0.1751], ["N", 0.8333, 0.1667, 0.1751], ["Ga", 0.0, 0.5, 0.2157], ["Ga", 0.1667, 0.8333, 0.2157], ["Ga", 0.0, 0.0, 0.2157], ["Ga", 0.1667, 0.3333, 0.2157], ["Ga", 0.3333, 0.6667, 0.2157], ["Ga", 0.3333, 0.1667, 0.2157], ["Ga", 0.5, 0.5, 0.2157], ["Ga", 0.6667, 0.8333, 0.2157], ["Ga", 0.5, 0.0, 0.2157], ["Ga", 0.6667, 0.3333, 0.2157], ["Ga", 0.8333, 0.6667, 0.2157], ["Ga", 0.8333, 0.1667, 0.2157], ["N", 0.1667, 0.6667, 0.229], ["N", 0.3333, 1.0, 0.229], ["N", 0.1667, 0.1667, 0.229], ["N", 0.3333, 0.5, 0.229], ["N", 0.5, 0.8333, 0.229], ["N", 0.5, 0.3333, 0.229], ["N", 0.6667, 0.6667, 0.229], ["N", 0.8333, 1.0, 0.229], ["N", 0.6667, 0.1667, 0.229], ["N", 0.8333, 0.5, 0.229], ["N", 0.0, 0.8333, 0.229], ["N", 1.0, 0.3333, 0.229], ["H", 0.3333, 1.0, 0.2502], ["H", 0.1667, 0.1667, 0.2502], ["H", 0.3333, 0.5, 0.2502], ["H", 0.5, 0.8333, 0.2502], ["H", 0.6667, 0.6667, 0.2502], ["H", 0.6667, 0.1667, 0.2502], ["H", 0.8333, 0.5, 0.2502], ["H", 0.0, 0.8333, 0.2502], ["H", 1.0, 0.3333, 0.2502], ["O", 0.6667, 0.1783, 0.9168], ["Ga", 0.4966, 0.6848, 0.6843], ["O", 0.6046, 0.6545, 0.8177], ["Ga", 0.7038, 0.4067, 0.7671], ["O", 0.8577, 0.872, 0.6618], ["Ga", 0.0316, 0.8168, 0.8618], ["O", 0.2549, 0.261, 0.6795], ["Ga", 0.8073, 0.3942, 0.7006], ["O", 0.9913, 0.372, 0.9084], ["O", 0.1579, 0.083, 0.922], ["O", 0.4759, 0.5282, 0.6691], ["Ga", 0.8627, 0.9849, 0.7757], ["Ga", 0.5397, 0.8124, 0.7393], ["O", 0.3705, 0.1483, 0.619], ["Ga", 0.3181, 0.8984, 0.7048], ["Ga", 0.3299, 0.3399, 0.9441], ["Ga", 0.4475, 0.1912, 0.8366], ["O", 0.9891, 0.5086, 0.712], ["O", 0.412, 0.333, 0.9106], ["Ga", 0.7229, 0.2933, 0.8257], ["O", 0.5232, 0.2346, 0.7603], ["O", 0.7131, 0.3754, 0.9633], ["Si", 0.5275, 0.9544, 0.6515], ["O", 0.7158, 0.9077, 0.6191], ["Ga", 0.5166, 0.1317, 0.7304], ["Ga", 0.0247, 0.3805, 0.8697], ["O", 0.4674, 0.941, 0.7293], ["Ga", 0.2974, 0.3948, 0.6516], ["Ga", 0.5517, 0.4346, 0.6879], ["O", 0.7423, 0.7319, 0.7678], ["O", 0.3821, 0.4469, 0.8533], ["O", 0.1259, 0.8371, 0.7281], ["Ga", 0.1565, 0.5277, 0.6362], ["O", 0.6983, 0.9594, 0.7553], ["O", 0.6601, 0.103, 0.659], ["Si", 0.0396, 0.9209, 0.7331], ["O", 0.8371, 0.6525, 0.9641], ["O", 0.6845, 0.3853, 0.621], ["O", 0.1958, 0.8239, 0.864], ["O", 0.0781, 0.2499, 0.8565], ["Ga", 0.4732, 0.6579, 0.9461], ["O", 0.9965, 0.9563, 0.865], ["Ga", 0.7985, 0.1263, 0.7338], ["O", 0.1269, 0.3005, 0.8042], ["O", 0.3964, 0.9511, 0.6685], ["O", 0.6796, 0.8944, 0.8761], ["O", 0.3178, 0.6621, 0.6214], ["Si", 0.6012, 0.632, 0.7852], ["Ga", 0.8552, 0.9387, 0.8866], ["Ga", 0.8479, 0.5197, 0.6434], ["O", 0.4904, 0.2671, 0.6713], ["O", 0.6535, 0.7906, 0.9614], ["Si", 0.2287, 0.7043, 0.8758], ["O", 0.9872, 0.9766, 0.6193], ["Ga", 0.1546, 0.5277, 0.929], ["O", 0.1627, 0.3633, 0.6233], ["Si", 0.8417, 0.5125, 0.9498], ["O", 0.1548, 0.2852, 0.9612], ["Ga", 0.4099, 0.2912, 0.7773], ["O", 0.1845, 0.4507, 0.7387], ["O", 0.3018, 0.1594, 0.8599], ["O", 0.3375, 0.2277, 0.811], ["Si", 0.2336, 0.1144, 0.6901], ["O", 0.9403, 0.1781, 0.7592], ["O", 0.831, 0.7885, 0.9108], ["O", 0.4327, 0.4178, 0.6211], ["O", 0.3979, 0.767, 0.8709], ["Ga", 0.2514, 0.017, 0.9456], ["O", 0.1924, 0.6793, 0.9088], ["O", 0.7773, 0.5145, 0.7365], ["O", 0.2757, 0.4568, 0.9189], ["O", 0.8524, 0.6717, 0.6218], ["Ga", 0.3056, 0.9856, 0.639], ["O", 0.4745, 0.5003, 0.9616], ["O", 0.4986, 0.0307, 0.9611], ["O", 0.3413, 0.1895, 0.9639], ["Ga", 0.0223, 0.1229, 0.9417], ["O", 0.1557, 0.8514, 0.62], ["Si", 0.5311, 0.8201, 0.8912], ["O", 0.6487, 0.7675, 0.7113], ["Si", 0.8157, 0.2081, 0.6476], ["O", 0.5733, 0.4707, 0.7803], ["Ga", 0.5769, 0.5209, 0.843], ["O", 0.8177, 0.2365, 0.6151], ["Ga", 0.8205, 0.9084, 0.6967], ["Ga", 0.24, 0.2859, 0.8369], ["Ga", 0.3778, 0.501, 0.7388], ["Ga", 0.3077, 0.1549, 0.8968], ["O", 0.1809, 0.9922, 0.6663], ["Ga", 0.9984, 0.8255, 0.6415], ["Ga", 0.8182, 0.7984, 0.9478], ["O", 0.5502, 0.8333, 0.6634], ["O", 0.9822, 0.6877, 0.6661], ["Ga", 0.1219, 0.3069, 0.7657], ["O", 0.3096, 0.6391, 0.9604], ["O", 0.8643, 0.352, 0.6653], ["O", 0.3913, 0.6569, 0.7166], ["O", 0.2136, 0.718, 0.6951], ["O", 0.5337, 0.4949, 0.7231], ["O", 0.3837, 0.055, 0.9162], ["O", 0.1462, 0.5561, 0.8596], ["Ga", 0.4199, 0.4892, 0.8918], ["O", 0.5084, 0.6793, 0.9087], ["O", 0.9039, 0.0868, 0.9116], ["Ga", 0.8395, 0.2106, 0.9237], ["O", 0.517, 0.9073, 0.9168], ["O", 0.6094, 0.3758, 0.8373], ["O", 0.904, 0.1252, 0.6497], ["O", 0.8751, 0.2912, 0.8432], ["O", 0.8819, 0.6469, 0.8607], ["O", 0.0076, 0.9596, 0.7629], ["O", 0.1051, 0.0568, 0.7129], ["Ga", 0.0338, 0.6892, 0.7017], ["Ga", 0.7854, 0.6159, 0.8926], ["O", 0.0015, 0.5247, 0.6217], ["O", 0.7394, 0.4928, 0.6806], ["Si", 0.5233, 0.0483, 0.928], ["O", 0.5597, 0.1241, 0.8287], ["O", 0.2942, 0.3198, 0.7558], ["O", 0.8561, 0.0235, 0.8113], ["O", 0.8912, 0.8062, 0.717], ["O", 0.9907, 0.5167, 0.9594], ["O", 0.841, 0.0745, 0.7023], ["O", 0.8292, 0.5225, 0.9174], ["O", 0.7952, 0.3677, 0.792], ["O", 0.47, 0.9649, 0.6206], ["O", 0.1652, 0.8549, 0.9625], ["Si", 0.8578, 0.9737, 0.6367], ["Ga", 0.7229, 0.6489, 0.7325], ["Ga", 0.9561, 0.1959, 0.8247], ["O", 0.4817, 0.648, 0.7661], ["Ga", 0.5082, 0.312, 0.6349], ["O", 0.6103, 0.5575, 0.8799], ["O", 0.7105, 0.2302, 0.7231], ["O", 0.8738, 0.1718, 0.9595], ["Ga", 0.1739, 0.5382, 0.7061], ["O", 0.3503, 0.0884, 0.7103], ["O", 0.2073, 0.4902, 0.6709], ["O", 0.9602, 0.9622, 0.9635]]}, "definitions": "The barrier for holes is the channel's valence edge less the insulator's, and that for electrons is the insulator's conduction edge less the channel's. By our own rule, the glass's valence edge passes over one filled level for every 20 anions, which in oxides usually puts it 0.2 to 0.7 eV under the highest, and with nitrogen can put it further. Its conduction edge passes over up to as many empty levels that are spread over fewer than ten atoms.", "run_times": ["r²SCAN and HSE06 on the channel's crystal (4 atoms): 11 s on 16 vCPUs (Intel Xeon).", "melt, quench and vibrations of the glass with PET-MAD, 6 runs (117 atoms): 2,373 to 4,207 s each on 4 vCPUs (AMD EPYC).", "r²SCAN relaxation of the glass in the DFT code, 6 runs (117 atoms): 227 to 546 s each on 16 vCPUs (AMD EPYC, Intel Xeon).", "levels of the glass in the DFT code, once with HSE06 and twice with dielectric-dependent PBE0, 6 runs (117 atoms): 322 to 567 s each on 16 vCPUs (AMD EPYC).", "melt and quench of the insulator on the channel with PET-MAD, 10 runs (307 atoms): 1,453 to 2,042 s each on 16 vCPUs (AMD EPYC).", "r²SCAN relaxation of the stack in the DFT code, 10 runs (397 atoms): 385 to 1,086 s each on 16 vCPUs (AMD EPYC, Intel Xeon)."]}